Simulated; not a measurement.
{"formula": "Tl3Fe2Br8", "space_group": "P1", "property": "magnetic ground state among collinear orders", "method": {"name": "r²SCAN+U+rVV10 (U = 2.5 eV on Fe)", "program": "dft", "known_error": "On oxides and halides with a U in our tests, it told rightly whether a magnet has a net moment or is an antiferromagnet in 158 of 184, missed measured ordered moments by 0.3 μB on average, and gave an order to 10 of 11 that really have none. Its competing phases and elements may have used any of our builds. Put on one zero, their energies agreed within 0.13 meV per atom in nine of ten, but about one magnetic run in fifty ended in another state."}, "notes": ["The moments are spins alone, and a site's is that within a sphere whose radius is about 0.4 of its atom's shortest bond.", "A label such as Fe2 counts that element's sites, in the structure's order.", "The values with spin–orbit coupling rest on a further run, with no atom moved and the spins started along c. All the others leave it out.", "In our tests on five chlorides and bromides, the gap in r²SCAN with a U was up to 1.5 eV too narrow.", "With a U, an order of the d orbitals can distort a crystal far more than it really does."], "caution": "Some of these results are doubtful; see the notes after them.", "structure": {"cell": {"a": 7.659, "b": 7.869, "c": 8.365, "alpha": 70.95, "beta": 74.88, "gamma": 65.96}, "sites": [["Tl", "1a", 0, 0, 0], ["Tl", "1a", 0.2205, 0.4934, 0.0749], ["Tl", "1a", 0.6097, 0.3573, 0.5568], ["Fe", "1a", 0.329, 0.948, 0.3719], ["Fe", "1a", 0.9027, 0.591, 0.7062], ["Br", "1a", 0.0188, 0.1634, 0.305], ["Br", "1a", 0.2096, 0.3143, 0.7811], ["Br", "1a", 0.3218, 0.7956, 0.6627], ["Br", "1a", 0.4421, 0.7265, 0.2033], ["Br", "1a", 0.522, 0.1396, 0.2985], ["Br", "1a", 0.6912, 0.4044, 0.8956], ["Br", "1a", 0.7721, 0.8907, 0.7938], ["Br", "1a", 0.9065, 0.6414, 0.4026]], "relaxed_in": "r²SCAN+U+rVV10 (U = 2.5 eV on Fe)", "starting_structure": "a calculated one from the Alexandria database"}, "values": {"magnetic_order": "antiferromagnetic", "kind_of_order_is_decided_in_this_method": true, "net_moment_μB_per_formula_unit": 0.0, "site_moments_μB": {"Fe2": [3.54, -3.54], "Fe1": [3.87, -3.87], "Br5": [0.12, -0.12], "Br8": [0.04, -0.04], "Br3": [0.14, -0.14], "Br1": [0.12, -0.12], "Br7": [0.03, -0.03], "Br4": [0.14, -0.14]}, "with_spin_orbit": {"sizes_of_spin_moments_μB": {"Fe": {"from": 3.54, "to": 3.86}}}, "without_it_on_the_same_k_points": {"sizes_of_spin_moments_μB": {"Fe": {"from": 3.54, "to": 3.87}}}, "list_of_orders": [{"order": "the ground state's order (spins opposed in all of the Fe1–Fe2 pairs at 4.89 Å, none at 5.12 Å, all at 5.92 Å and none at 6.70 Å)", "energy_meV_per_magnetic_atom": -3.5}, {"order": "spins opposed in all of the Fe1–Fe2 pairs at 4.89 Å, none at 5.12 Å, none at 5.92 Å and none at 6.70 Å", "energy_meV_per_magnetic_atom": -3.1}, {"order": "spins opposed in none of the Fe1–Fe2 pairs at 4.89 Å, all at 5.12 Å, none at 5.92 Å and none at 6.70 Å", "energy_meV_per_magnetic_atom": -2.8}, {"order": "spins opposed in none of the Fe1–Fe2 pairs at 4.89 Å, none at 5.12 Å, none at 5.92 Å and all at 6.70 Å", "energy_meV_per_magnetic_atom": -2.6}, {"order": "parallel spins", "energy_meV_per_magnetic_atom": 0}]}, "ground_state": {"method": "r²SCAN+U+rVV10", "program": "dft", "energy_above_hull_meV_per_atom": 62}, "notes_on_the_results": {"notes": ["By their coarse meshes of k-points, the list's energies can be several meV off.", "The crystal's relaxation began in space group C2/m with 13 atoms in the primitive cell, and didn't keep that symmetry.", "Spins are opposed in all of the Fe1–Fe2 pairs at 4.89 Å and in none at 5.12 Å. The spins form (1 0 −1) layers 1.2 to 3.7 Å apart, two up and two down.", "This is the lowest state found from 22 collinear starts. The list's distances and energies, per Fe, are from rougher runs with fewer k-points, on the structure relaxed from parallel spins. With the full k-points, and relaxed only where that promised a gain, this state lies 3.5 meV per Fe below parallel spins. Relaxing this order promised next to no gain, so its structure is the one to which the parallel start relaxed. The list leaves out further states, from −2.6 up.", "The electrons with a U may settle in several states, and this is the lowest that a search found in this cell. The orbitals with a U have less symmetry than the starting structure, and the atoms were free to follow. A run that starts from free atoms' orbitals, with high parallel spins, ends instead in a metal. That lies 5 meV per atom above the lowest state that a search of the orbitals finds, with both on a starting guess that a learned potential had relaxed and DFT hadn't."]}}